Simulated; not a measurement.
{"formula": "Ti0.975Ce0.025O2", "space_group": "Pbca", "property": "random alloy", "of": {"alloy": "Ti1-xCexO2", "x": 0.025}, "method": {"name": "r²SCAN on a special quasirandom cell of 120 atoms, at 0 K and without the entropy of mixing; the gap is HSE06's without spin–orbit coupling, self-consistent on one k-point, plus what a dense mesh adds in the end members, and with degenerate band edges averaged", "program": "The DFT code, and icet 4.0 for the arrangement", "known_error": "In our three tests on gaps that end in an empty f level, HSE06 without spin–orbit coupling lay 0 to 1.1 eV above the measured optical gap."}, "notes": ["A point with no name holds a band edge of an end member, and in the alloy may lie on a valley's slope.", "In our tests two codes' mixing energies differed by up to 1.3 meV per atom, which here would be 0.16 eV in the interaction parameter.", "The cell holds a single Ce atom, so it shows an isolated impurity and no clusters.", "The distances are means over each shared site's 6 nearest atoms.", "The formation energy is relative to ω-Ti (lower in r²SCAN than its usual form), fcc Ce and O₂ molecules.", "The TiO₂ on the hull lies 14 meV per atom below its usual form, which is in space group P4_2/mnm (COD 9001681).", "Coordinates of k are in the reciprocal axes of the conventional cell."], "caution": "Some of these results are doubtful; see the notes after them.", "values": {"band_gap_eV": 3.88, "band_gap_with_spin_orbit_eV": 3.79, "gap_type": "direct", "valence_top_at": "Γ", "conduction_bottom_at": "Γ", "gaps_to_the_conduction_edge_at_other_points_eV": {"near k = (0.32, 0.04, 0)": 4.07, "near k = (0.47, 0.05, 0)": 4.15, "near k = (0.44, 0.46, 0)": 4.19}, "bowing_at_this_x_eV": null, "end_members_gaps_in_this_structure_eV": {"TiO2": 3.87}, "mixing_energy_meV_per_atom": 12.8, "interaction_parameter_eV_per_shared_site": 1.571, "formation_energy_eV_per_atom": -3.319, "density_g_per_cm3": 4.19, "volume_Å3_per_atom": 10.84, "volume_above_vegards_law_percent": 0.5, "mean_nearest_neighbour_distances_Å": {"Ti–O": 1.96, "Ce–O": 2.2}}, "structure": {"cell": {"a": 5.157, "b": 9.226, "c": 5.47}, "sites": [[{"Ti": 0.975, "Ce": 0.025}, "8c", 0.1386, 0.1293, 0.0932], ["O", "8c", 0.0352, 0.7307, 0.1117], ["O", "8c", 0.1821, 0.5107, 0.351]], "relaxed_in": "r²SCAN", "starting_structure": "one between the relaxed TiO2 and CeO2, both begun in the structure of TiO2, which is a measured one from the Crystallography Open Database"}, "ground_state": {"method": "r²SCAN", "program": "dft", "energy_above_hull_meV_per_atom": 17}, "notes_on_the_results": {"notes": ["Those differ slightly, which adds to the error of any difference between the runs, and can by itself fail a check.", "The gap with spin–orbit coupling is HSE06's, less the 0.09 eV that the coupling takes from r²SCAN's gap in this cell.", "The bowing has no value, since the end members' structures differ too much. Taken as they stand, the gaps would give −0.26 eV.", "That figure is of the gap at Γ, which is 3.87 eV in TiO2 and 3.89 in CeO2.", "In the form that it relaxes to, CeO2 has a gap of 3.52 eV.", "CeO2 relaxes far from this structure, into space group Fm-3m, and the mixing energy and Vegard's law are taken from that form.", "Among measured and predicted phases the hull is of TiO2 (I4_1/amd) and CeO2 (Fm-3m), and lies 4 meV per atom below those end members.", "The structure is the supercell's average, in TiO2's symmetry, and the atoms lie up to 0.42 Å from its sites. A learned potential took the relaxation's first steps, and DFT finished it."]}, "run_times": {"this_property": ["r²SCAN single point, 2 runs (24 atoms): 13 s (150 k-points) and 14 s (36 k-points, spin-polarised) on 4 vCPUs (AMD EPYC).", "r²SCAN relaxation (24 atoms, 36 k-points, 6 steps): 9 s on 16 vCPUs (AMD EPYC).", "r²SCAN single point with band energies (24 atoms, 36 k-points, bands at 70 k-points): 9 s on 16 vCPUs (AMD EPYC).", "r²SCAN single point with band energies (24 atoms, 36 k-points, bands at 4 k-points): 7 s on 4 vCPUs (AMD EPYC).", "The learned potential PET-MAD, first guess at the structure, which DFT may not use (24 atoms): 21 s on 4 vCPUs (AMD EPYC).", "r²SCAN single point, 5 runs: from 5 s (3 atoms, 1,024 k-points) to 36 s (24 atoms, 24 k-points, spin-polarised) on 4 vCPUs, summing to 1.8 min.", "r²SCAN relaxation, 3 runs: from 11 s (24 atoms, 36 k-points, 7 steps) to 79 s (120 atoms, 2×2×2 k-mesh, 6 steps) on 16 vCPUs (Intel Xeon), summing to 1.9 min.", "r²SCAN relaxation, 2 runs (24 atoms, 18 k-points): 14 s (2 steps) and 47 s (12 steps) on 4 vCPUs (Intel Xeon).", "r²SCAN single point with band energies, 4 runs: from 6 s (3 atoms, 6×6×6 k-mesh, bands at 69 k-points) to 10 s (24 atoms, 5 k-points, bands at 5 k-points) on 4 vCPUs (Intel Xeon), summing to 30 s.", "r²SCAN single point with band energies (120 atoms, 1 k-point, bands at 7 k-points): 84 s on 16 vCPUs (Intel Xeon).", "The learned potential PET-MAD, relaxations of the shaken end members, with the choice of their supercell (120 atoms): 42 s on 4 vCPUs (Intel Xeon).", "HSE06 single point with band energies, 2 runs (24 atoms, bands at 5 k-points): 26 s (54 k-points) and 47 s (5 k-points) on 16 vCPUs (Intel Xeon).", "HSE06 single point with band energies, 2 runs (24 atoms, bands at 5 k-points): 2.8 min (5 k-points) and 6.4 min (54 k-points) on 16 vCPUs (Intel Xeon).", "icet and the learned potential PET-MAD, search for a special quasirandom structure, and its relaxation to start DFT from (120 atoms): 47 s on 4 vCPUs (Intel Xeon).", "r²SCAN+SOC single point with band energies, 3 runs: from 9 s (24 atoms, 5 k-points, bands at 5 k-points) to 77 s (120 atoms, 1 k-point, bands at 1 k-point) on 16 vCPUs (Intel Xeon), summing to 98 s.", "HSE06 single point with unfolded bands (120 atoms, 1 k-point, bands at 4 k-points): 31 min on 16 vCPUs (Intel Xeon).", "Together these used 13 vCPU-hours.", "Its runs, timed or not, include those on its pure end members."]}}